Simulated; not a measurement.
{"formula": "Sr2CdWO6", "space_group": "P2_1/c", "property": "surface energy and band edges", "of": {"face": "(0 0 1)", "termination": "half a plane of Sr, with O at 0.17 Å beneath it as cut"}, "method": {"name": "r²SCAN on a slab, with HSE06 for the band edges that are marked so", "program": "dft", "known_error": "In our tests on ten faces, ionisation energies were on average 0.4 eV off in HSE06 and 0.8 in r²SCAN, and up to 1.1 and 1.7 too low (MgO), and seven faces' affinities 0.3 and 0.4 eV off on average, and up to 0.9 and 1.2; the surface energy is untested."}, "notes": ["The band edges are the crystal's own, and leave out the face's states in the gap.", "The cut leaves half of one plane on each side, and a face that ends in a whole plane can have very different values.", "The cut breaks 23.8 Sr–O (2.52 to 2.88 Å) and 6.0 Cd–O (2.27 Å) bonds per nm², for the two new faces together.", "The slab is bare and stoichiometric. A learned potential (PET-OMat) chose its cut and starting positions, from which r²SCAN relaxed it, with its middle held. A reconstruction may have been missed.", "The remaining notes are on the crystal's structure and ground state.", "In a wide-gap oxide of Ti, V, Nb, Ta, Mo or W, the gap in r²SCAN is typically 0 to 15% below the measured edge of absorption, by our tests.", "With spin–orbit coupling a gap in r²SCAN is usually too narrow, so it needn't be nearer the real one than the gap without."], "caution": "Some of these results are doubtful; see the notes after them.", "values": {"surface_energy_J_per_m2": 1.27, "ionisation_energy_eV": 4.23, "electron_affinity_eV": 0.57, "ionisation_energy_hse06_eV": 4.91, "electron_affinity_hse06_eV": 0.22, "gap_at_face_eV": 3.23, "empty_surface_states_below_conduction_bottom_eV": 0.43, "tensile_surface_stress_averaged_over_directions_N_per_m": 0.5, "outer_atoms_move_out_from_slab_middle_A": {"Sr": -0.41}}, "structure": {"cell": {"a": 5.734, "b": 5.853, "c": 9.958, "beta": 125.19}, "sites": [["Sr", "4e", 0.2394, 0.0436, 0.7486], ["Cd", "2a", 0, 0, 0], ["W", "2d", 0.5, 0, 0.5], ["O", "4e", 0.1907, 0.187, 0.4609], ["O", "4e", 0.2702, 0.7314, 0.4531], ["O", "4e", 0.3536, 0.0266, 0.2718]], "relaxed_in": "r²SCAN", "starting_structure": "a calculated one from the Materials Project", "slab": {"atoms": 60, "thickness_A": 24.4, "surface_cell": {"a": 5.73, "b": 5.85, "gamma": 90.0}}}, "ground_state": {"method": "r²SCAN", "program": "dft", "energy_above_hull_meV_per_atom": 0, "magnetic_order": "none"}, "notes_on_the_results": {"notes": ["The lowest of the face's empty states lies only 1.00 eV under the vacuum level, and so may reach well outside the face.", "The values leave out spin–orbit coupling, which takes the crystal's gap from 3.66 to 3.53 eV, and can move both band edges.", "Another cut of this face gives 1.15 J/m², as the mean of its two sides."]}, "run_times": {"this_property": ["The learned potential PET-OMat, first guess at the structure, which DFT may not use (20 atoms): 7 s on 4 vCPUs (Intel Xeon).", "The learned potential PET-OMat, screening and relaxations of candidate slabs, 3 runs (at most 128 atoms): from 93 s (1 face) to 8.8 min (14 faces) on 16 vCPUs, summing to 14 min.", "r²SCAN relaxation in a fixed cell, 7 runs (cell with vacuum): from 23 s (40 atoms, 6 k-points, 8 steps) to 39 s (60 atoms, 6 k-points, 8 steps) on 16 vCPUs, summing to 3.8 min.", "r²SCAN single point, 9 runs (cell with vacuum): from 18 s (40 atoms, 9 k-points) to 75 s (40 atoms, 16 k-points) on 16 vCPUs, summing to 5.1 min.", "r²SCAN single point, 5 runs: from 18 s (20 atoms, 60 k-points) to 49 s (40 atoms, 9 k-points, cell with vacuum) on 4 vCPUs (Intel Xeon), summing to 2.6 min.", "r²SCAN single point with band energies, 3 runs (60 atoms, cell with vacuum): from 1.7 min (16 k-points, bands at 38 k-points) to 3.0 min (12 k-points, bands at 29 k-points) on 16 vCPUs, summing to 6.7 min.", "r²SCAN single point with band energies, 2 runs (20 atoms, bands at 1 k-point): 13 s (24 k-points) and 14 s (36 k-points) on 4 vCPUs (Intel Xeon).", "HSE06 single point with band energies (20 atoms, 24 k-points, bands at 6 k-points): 19 s on 16 vCPUs (AMD EPYC).", "HSE06 single point, 3 runs (40 atoms, cell with vacuum): from 68 s to 97 s (both of those: 9 k-points) on 16 vCPUs, summing to 3.9 min.", "Together these used 9.3 vCPU-hours.", "These runs were for 4 cuts of its faces together."]}}